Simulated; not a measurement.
{"formula": "Nd2Mn3Cu9As7", "space_group": "P-6", "property": "magnetic ground state among collinear orders", "method": {"name": "r²SCAN", "program": "our DFT code", "known_error": "On metals of V to Ni other than oxides and halides in our tests, it told rightly whether a magnet has a net moment or is an antiferromagnet in 82 of 96, made strong magnets' net moments 14% too large on average, and gave moments to 13 of 22 that have no magnetic order. Its competing phases and elements may have used any of our builds. Put on one zero, their energies agreed within 0.13 meV per atom in nine of ten, but about one magnetic run in fifty ended in another state."}, "notes": ["The moments are spins alone, and a site's is that within a sphere whose radius is about 0.4 of its atom's shortest bond.", "A label such as Cu3 counts that element's sites, in the structure's order.", "Moments that are too large can reverse the polarisation's sign, as they do in iron.", "Nd is calculated as trivalent, with its 4f electrons held in the core, so their moment and levels are left out. Its PAW file is pslibrary's, regenerated with an added f projector that was set by agreement with VASP.", "In our tests r²SCAN made most magnetic metals' net moments too large, a few by over half. A weak moment can be several times too large, and even a large one may not be real."], "caution": "Some of these results are doubtful; see the notes after them.", "values": {"magnetic_order_without_4f_moments": "ferrimagnetic", "kind_of_order_is_decided_in_this_method": false, "net_moment_without_4f_moments_μB_per_formula_unit": 4.85, "magnetisation_without_4f_moments_T": 0.17, "site_moments_without_4f_moments_μB": {"Mn": [4.11, -4.04], "Cu3": 0.02}, "spin_polarisation_at_fermi_level_percent_without_4f_moments": -6, "list_of_orders": [{"order": "spins opposed in 2/3 of the Mn–Mn pairs at 3.35 Å, none at 3.98 Å and none at 6.57 Å", "energy_meV_per_magnetic_atom": -104}, {"order": "the ground state's order (spins opposed in 2/3 of the Mn–Mn pairs at 3.35 Å, none at 3.98 Å and 2/3 at 6.57 Å)", "energy_meV_per_magnetic_atom": -104}, {"order": "spins opposed in none of the Mn–Mn pairs at 3.35 Å, all at 3.98 Å and 2/3 at 6.57 Å", "energy_meV_per_magnetic_atom": -89}, {"order": "spins opposed in none of the Mn–Mn pairs at 3.35 Å, all at 3.98 Å and none at 6.57 Å", "energy_meV_per_magnetic_atom": -83}, {"order": "parallel spins", "energy_meV_per_magnetic_atom": 0}]}, "structure": {"cell": {"a": 9.888, "c": 3.972}, "sites": [["Nd", "1a", 0, 0, 0], ["Nd", "1d", "1/3", "2/3", 0.5], ["Mn", "3j", 0.4465, 0.211, 0], ["Cu", "3j", 0.0889, 0.7104, 0], ["Cu", "3k", 0.0407, 0.2849, 0.5], ["Cu", "3k", 0.504, 0.4544, 0.5], ["As", "1f", "2/3", "1/3", 0.5], ["As", "3j", 0.0812, 0.4523, 0], ["As", "3k", 0.2484, 0.2112, 0.5]], "relaxed_in": "r²SCAN", "starting_structure": "a measured one from the Crystallography Open Database"}, "ground_state": {"method": "r²SCAN", "program": "our DFT code", "energy_above_hull_meV_per_atom": 32}, "notes_on_the_results": {"notes": ["By their coarse meshes of k-points, the list's energies can be several meV off.", "The polarisation is averaged over about 0.1 eV, and is negative since it favours the minority spin.", "The magnetic order is undecided, since the lowest states are too close to rank with confidence. One of them has opposed spins and no net moment, and the values are for another. Spins are opposed in 2/3 of the Mn–Mn pairs at 3.27 Å and in none at 3.97 Å.", "No state is clearly lower than this one, of those found from eight collinear starts. The list's distances and energies, per Mn, are from rougher runs with fewer k-points, on the structure relaxed from parallel spins. With the two compared states relaxed and with the full k-points, this state lies 108 meV per Mn below parallel spins. The list leaves out further states, from −75 up.", "By our own fit to the orders' energies, the Mn–Mn pairs at 3.35 Å favour opposed spins, yet this order has 1/3 of them parallel. So a non-collinear order, which this search leaves out, is likely to be lower.", "In its magnetic order, a distortion shifts atoms by up to 0.03 Å, which is averaged out in the structure that is given."]}}